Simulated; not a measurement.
{"formula": "Zr10Si3Sb3", "space_group": "P-62m", "property": "Bader charges", "method": {"name": "r²SCAN, with Bader's analysis of the density", "program": "our DFT code", "known_error": "In our tests on over 100 crystals, our DFT code's and VASP's mean charges of an element differed by 0.01 e in the median, and by about 0.3 e at most, in perchlorates, where our DFT code's match a calculation with all the electrons."}, "notes": ["Sites are numbered by element in the order of the structure's list, and are given only where an element's atoms differ by 0.05 e or more.", "A Bader charge is not an oxidation state: in a salt it's usually smaller, and in an alloy it also counts how the atoms share the space.", "Our own script averages the atoms' charges, and gives any maximum of the density on a bond between two like atoms of a non-metal or metalloid to those atoms.", "Electrons between the atoms, as in an electride, count as an atom's unless the density has a maximum there.", "The values leave out spin–orbit coupling."], "structure": {"cell": {"a": 8.252, "c": 5.665}, "sites": [["Zr", "3f", 0.2562, 0, 0], ["Zr", "3g", 0.7523, 0, 0.5], ["Zr", "4h", "1/3", "2/3", 0.2411], ["Si", "3f", 0.6171, 0, 0], ["Sb", "3g", 0.3944, 0, 0.5]], "relaxed_in": "r²SCAN", "starting_structure": "a calculated one, made by putting other elements into a structure from the Materials Project or the Crystallography Open Database and relaxing it with the learned potential PET-OMat"}, "values": {"mean_charges_e": {"Zr": 1.1, "Si": -1.89, "Sb": -1.77}, "charges_of_unlike_sites_e": {"Zr1": 1.2, "Zr2": 1.08, "Zr3": 1.04}, "mean_basin_volumes_Å3": {"Zr": 17.2, "Si": 25.3, "Sb": 28.5}}, "ground_state": {"method": "r²SCAN", "program": "our DFT code", "energy_above_hull_meV_per_atom": 83, "magnetic_order": "none"}, "run_times": {"this_property": ["Our DFT code, r²SCAN single point with Bader charges (16 atoms, 324 k-points): 78 s on 4 vCPUs (Intel Xeon)."]}}